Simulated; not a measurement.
{"formula": "Mn2PtZn", "space_group": "F-43m", "property": "magnetocrystalline anisotropy and orbital moments", "method": {"name": "r²SCAN with spin–orbit coupling, by second variation with a local stand-in for r²SCAN's exchange–correlation kernel in the spins' response", "program": "dft", "known_error": "We haven't tested its orbital moments against measurements."}, "notes": ["In the calculated order, spins are opposed in all of the Mn1–Mn2 pairs at 2.66 Å. An element's sites are numbered as they come in the structure. The real crystal's pattern can be another.", "Orbital moments are means over a site's atoms, within atomic spheres, in second variation, and positive where parallel to the atom's spin.", "The finest k-mesh has 729 points, with 45 empty bands and a smearing of 0.1 eV.", "The remaining notes are on the crystal's structure and ground state.", "r²SCAN can give a metal moments that are too large, or that the real one lacks, and can choose the wrong order.", "r²SCAN's large moments on Mn made several metals' volumes over 5% too large in our tests."], "values": {"anisotropy_constant_MJ_per_m3": null, "spin_magnetisation_T": 0.06, "orbital_moments_μB": {"spins along a": {"Mn1": 0.003, "Mn2": 0.01, "Pt": 0.003}}}, "structure": {"cell": {"a": 6.132}, "sites": [["Mn", "4a", 0, 0, 0], ["Mn", "4c", 0.25, 0.25, 0.25], ["Pt", "4b", 0.5, 0.5, 0.5], ["Zn", "4d", 0.75, 0.75, 0.75]], "relaxed_in": "r²SCAN", "starting_structure": "a calculated one from the Alexandria database"}, "ground_state": {"method": "r²SCAN", "program": "dft", "energy_above_hull_meV_per_atom": 44, "magnetic_order": "ferrimagnetic"}, "notes_on_the_results": {"notes": ["Spin–orbit coupling is added to the collinear state by second variation. In r²SCAN the spin moments within atomic spheres are Mn1 −3.85, Mn2 3.94, Pt 0.10 μB.", "The crystal and its order are cubic, so to second order in the coupling no direction is favoured. The fourth-order constant that is left isn't calculated. In a metal it is usually some hundredths of a MJ/m³, but can be much more where an atom has a large orbital moment."]}, "run_times": {"this_property": ["r²SCAN single point with force-theorem magnetic anisotropy (4 atoms, 9×9×9 k-mesh, spin-polarised): 26 s on 4 vCPUs (AMD EPYC)."]}}